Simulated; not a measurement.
{"formula": "Ti5MnRh6", "space_group": "P2/m", "property": "electric field gradients and quadrupole couplings", "method": {"name": "r²SCAN", "program": "dft", "known_error": "In our tests on 74 crystals, none a known magnet or with a U, 83 quadrupole couplings lay typically 10% from the measured ones, but small ones can be far off, and in four salts with nearly degenerate d orbitals Fe's Mössbauer splittings were mostly 1.6 to 3 times too large."}, "notes": ["The gradients are for atoms at rest. Vzz is the tensor's principal value of largest size. A coupling is the size of eQVzz/h, for the isotope's tabulated quadrupole moment Q (Stone, IAEA, INDC(NDS)-0833, 2021). A site's number counts its element's sites in the structure's order.", "The gradients are those of the magnetic state, whose order, uneven filling of the orbitals or slight distortion can give a site a gradient or an asymmetry that the structure's symmetry forbids. Where it makes a site's atoms differ, the largest is given. An NQR line leaves out the hyperfine field of that order, which would split it.", "The remaining notes are on the crystal's structure and ground state.", "r²SCAN can give a metal moments that are too large, or that the real one lacks, and can choose the wrong order."], "caution": "Some of these results are doubtful; see the notes after them.", "structure": {"cell": {"a": 4.453, "b": 5.932, "c": 6.8, "beta": 102.44}, "sites": [["Ti", "1a", 0, 0, 0], ["Ti", "2m", 0.3212, 0, 0.671], ["Ti", "2n", 0.3208, 0.5, 0.6782], ["Mn", "1b", 0, 0.5, 0], ["Rh", "2j", 0.5, 0.2457, 0], ["Rh", "4o", 0.1887, 0.2505, 0.3458]], "relaxed_in": "r²SCAN", "starting_structure": "a calculated one from the Alexandria database"}, "values": {"sites": {"Ti1": {"Vzz_1e21_V_per_m2": -2.02, "asymmetry": 0.47, "isotope": "49Ti", "quadrupole_coupling_size_MHz": 12.1, "highest_NQR_line_MHz": 2.53}, "Ti2": {"Vzz_1e21_V_per_m2": -0.6, "asymmetry": 0.83, "isotope": "49Ti", "quadrupole_coupling_size_MHz": 3.56, "highest_NQR_line_MHz": 0.707}, "Ti3": {"Vzz_1e21_V_per_m2": 0.46, "asymmetry": 0.29, "isotope": "49Ti", "quadrupole_coupling_size_MHz": 2.76, "highest_NQR_line_MHz": 0.586}, "Mn": {"Vzz_1e21_V_per_m2": -0.85, "asymmetry": 0.0, "Vzz_axis": "at 41° to its shortest bond (to Rh)", "isotope": "55Mn", "quadrupole_coupling_size_MHz": 6.82, "highest_NQR_line_MHz": 2.05}, "Rh1": {"Vzz_1e21_V_per_m2": 5.69, "asymmetry": 0.16}, "Rh2": {"Vzz_1e21_V_per_m2": 1.17, "asymmetry": 0.65}}}, "ground_state": {"method": "r²SCAN", "program": "dft", "energy_above_hull_meV_per_atom": 16, "magnetic_order": "antiferromagnetic"}, "notes_on_the_results": {"notes": ["By Löwdin's projections, Mn's d orbitals hold 5.46 electrons, and dxy + dx²−y² − (dxz + dyz)/2 − dz² is +0.01, with z along the axis of Vzz. These counts move charge from anions to cations, so they compare only between sites with like neighbours, and to about 0.03 electron. A positive imbalance makes Vzz more positive, but uneven p orbitals, which aren't counted, often outweigh it.", "At Ti1, Ti2, Ti3, Rh1 and Rh2, a coarser mesh of k-points may change the gradient by up to a quarter, or by 0.04 × 10²¹ V/m² where it is small.", "Where the asymmetry is near 1, Vzz's sign and axis say little."]}, "run_times": {"this_property": ["r²SCAN single point with electric field gradients, 2 runs (24 atoms, spin-polarised): 2.4 min (270 k-points) and 4.7 min (576 k-points) on 16 vCPUs (AMD EPYC).", "r²SCAN single point (24 atoms, 270 k-points, spin-polarised): 2.3 min on 16 vCPUs (AMD EPYC).", "Together these used 2.5 vCPU-hours."]}}